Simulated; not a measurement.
{"formula": "Cs2B12Cl12", "space_group": "R-3", "property": "orbital make-up of the electronic states", "method": {"name": "r²SCAN, with Löwdin's projections of the states", "program": "our DFT code", "known_error": "In our tests on 61 crystals, our DFT code and VASP agreed within 0.05 eV on a centre and 1 point on a share nine times in ten, but another choice of orbitals often changes a share by 10 to 60% of itself, and typically moves a centre by 0.1 eV, or by 0.3 for an early metal's d and 0.7 for a metal's p."}, "notes": ["Our DFT code projects the states on free atoms' orbitals, made orthogonal by Löwdin's method, and our own script averages over energy, so counts and shares are approximate.", "A shell's centre is the mean energy of the middle 80% of its filled states, over all its element's atoms, and its marks are the means around their 10% and 90% points. Its count includes its share of the bonds, so a formally empty shell has one too.", "Energies are from the valence-band top, and states are counted down to −17 eV. A shell may have gaps between its marks, so its centre is a mean and needn't be a level. Weight in a distant band can pull a mark far out, and the centre too.", "The shares of the highest filled and the lowest empty state are means over any states that are degenerate with them. Those within 0.3 eV can differ, since a flatter band nearby can outweigh that state.", "The empty d shell of Cs isn't projected on, so the other atoms' shares take in part of that weight.", "These states are calculated without spin–orbit coupling, which would split Cs 5p.", "The remaining notes are on the crystal's structure and ground state.", "The gap in r²SCAN is typically 20 to 30% too narrow, by our tests."], "caution": "Some of these results are doubtful; see the notes after them.", "structure": {"cell": {"a": 9.601, "c": 45.964}, "sites": [["Cs", "6c", 0, 0, 0.1266], ["Cs", "6c", 0, 0, 0.2902], ["B", "18f", 0.0214, 0.1166, 0.5294], ["B", "18f", 0.0301, 0.911, 0.9707], ["B", "18f", 0.0349, 0.1876, 0.493], ["B", "18f", 0.0484, 0.8556, 0.007], ["Cl", "18f", 0.0188, 0.7383, 0.1818], ["Cl", "18f", 0.0359, 0.2715, 0.6518], ["Cl", "18f", 0.0436, 0.2409, 0.5601], ["Cl", "18f", 0.0619, 0.8169, 0.9397]], "relaxed_in": "r²SCAN", "starting_structure": "a calculated one from the Materials Project"}, "values": {"filled_shells": {"Cs 5p": {"electrons_per_atom": 6.0, "centre_eV": -6.87, "lower_mark_eV": -7.2, "upper_mark_eV": -6.5}, "B 2p": {"electrons_per_atom": 2.3, "centre_eV": null, "lower_mark_eV": null, "upper_mark_eV": -0.8}, "Cl 3p": {"electrons_per_atom": 5.3, "centre_eV": -2.47, "lower_mark_eV": -5.1, "upper_mark_eV": -1.0}}, "shares_within_0.3_eV_of_the_valence_band_top_percent": {"Cl 3p": 57, "B 2p": 40, "the rest": 3}, "shares_within_0.3_eV_of_the_conduction_band_bottom_percent": {"Cl 3p": 34, "B 2p": 19, "the rest": 46}, "shares_of_the_highest_filled_state_percent": {"Cl 3p": 58, "B 2p": 39, "the rest": 3}, "shares_of_the_lowest_empty_state_percent": {"Cl 3p": 28, "B 2p": 19, "the rest": 53}}, "ground_state": {"method": "r²SCAN", "program": "our DFT code", "energy_above_hull_meV_per_atom": 0, "magnetic_order": "none"}, "notes_on_the_results": {"notes": ["Part of B 2p lies far down, among the s bands, which pull its lower mark down to −14.3 eV, and can pull its centre too, which comes out at −5.85 eV, so neither is given as a value.", "The highest energy at which Cs 5p holds most of the states is −6.53 eV, with no empty range between that and the next filled states.", "The rest of the states lies in shells that aren't named, such as most elements' outer s, or in no orbital, as between the atoms. At the conduction-band bottom it is so large that the named shells are a poor description. Most metals' empty p shells aren't projected on, so their neighbours' counts and shares take in part of that weight."]}, "run_times": {"this_property": ["Our DFT code, r²SCAN single point with density of states (52 atoms, 3×3×3 k-mesh, 7×7×7 k-mesh for the density of states): 2.2 min on 16 vCPUs (AMD EPYC)."]}}